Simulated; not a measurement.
{"title": "Infrared bands before and after a step. Si₂H₆(g) → SiH₃* + SiH₃*, at the two atoms of one dimer (bare Si and bare Si) on otherwise H-covered Si(001)-2×1", "sort": "dissociative adsorption", "process": "epitaxy on Si from the vapour, or its doping, pretreatment or contamination", "equation": "Si₂H₆(g) → SiH₃* + SiH₃*", "surface": "H-covered Si(001)-2×1: rows of dimers, eight to a cell. Each dangling bond bears H, except at the reacting site. The site is the two atoms of one dimer (Si and Si), which are bare. What it costs to uncover a site isn't counted. In the equation, * marks a group on the surface.", "molecules": ["disilane"], "series": [{"series": "dissociative adsorption, as the reaction changes (crystal: Si; face: (001)-2×1; cover of the other sites: H; at the two atoms of one dimer (bare Si and bare Si))", "what_changes": "the reaction", "here": "Si₂H₆(g) → SiH₃* + SiH₃*"}, {"series": "dissociative adsorption, as the crystal changes (reaction: Si₂H₆(g) → SiH₃* + SiH₃*; face: (001)-2×1; cover of the other sites: H; site: the two atoms of one dimer)", "what_changes": "the crystal", "here": "Si, at the two atoms of one dimer (bare Si and bare Si)"}, {"series": "dissociative adsorption, as the crystal changes (reaction: Si₂H₆(g) → SiH₃* + SiH₃*; face: (001)-2×1; cover of the other sites: H; strain: that of growth on Si; at the two atoms of one dimer (bare Si and bare Si))", "what_changes": "the crystal", "here": "Si"}, {"series": "dissociative adsorption, as the face changes (reaction: Si₂H₆(g) → SiH₃* + SiH₃*; crystal: Si; cover of the other sites: H)", "what_changes": "the face", "here": "(001)-2×1, at the two atoms of one dimer (bare Si and bare Si)"}, {"series": "dissociative adsorption, as the cover of the other sites changes (reaction: Si₂H₆(g) → SiH₃* + SiH₃*; crystal: Si; face: (001)-2×1; at the two atoms of one dimer (bare Si and bare Si))", "what_changes": "the cover of the other sites", "here": "H"}, {"series": "dissociative adsorption, as the site changes (reaction: Si₂H₆(g) → SiH₃* + SiH₃*; crystal: Si; face: (001)-2×1; cover of the other sites: H)", "what_changes": "the site", "here": "at the two atoms of one dimer (bare Si and bare Si)"}, {"series": "dissociative adsorption, as the site's atoms change (reaction: Si₂H₆(g) → SiH₃* + SiH₃*; crystal: Si; face: (001)-2×1; cover of the other sites: H; site: the two atoms of one dimer)", "what_changes": "the site's atoms", "here": "at the two atoms of one dimer (bare Si and bare Si)"}, {"series": "dissociative adsorption, as a guest atom changes (reaction: Si₂H₆(g) → SiH₃* + SiH₃*; crystal: Si; face: (001)-2×1; cover of the other sites: H; at the two atoms of one dimer (bare Si and bare Si))", "what_changes": "a guest atom", "here": "none"}], "method": {"structures": "The slab has 7 atomic layers, and was built at the bulk's r²SCAN+rVV10 lattice constants. Its lowest two layers are held, as is the underside's ending of H. The top's reconstruction and cover were chosen, and weren't tested against others. A learned potential (or in a few steps a rule) proposed the step's product, and r²SCAN+rVV10 in our DFT code relaxed it and the surface before the step. Lower forms may exist. The periodic cell is 15.37 by 15.37 Å at 90°, with about 10 Å of vacuum along z. For this record each method relaxed all but the 64 held atoms again, in that same cell, by our quasi-Newton optimiser on VASP's forces, to 0.015 eV/Å unless a doubt says otherwise.", "dft": "Plane-wave PAW DFT in VASP 6.6.1, with a cutoff of 520 eV, the single k-point (0.25, 0.25), Gaussian smearing of 0.02 eV, a dipole correction, and no spin unless a note says so. A value is r²SCAN+rVV10's unless it names another method.", "vibrations": "Each method's force constants are from central differences of its forces, at ±0.03 Å, or ±0.015 Å for an H on C, N, O, F or another H. Only the atoms whose positions are listed move: the added and the reacting groups, some other groups whose bond to H the step stretches, shortens or turns, and some of the atoms that hold them. The others are held in place, and atoms that a translation of the slab relates share their constants.", "bands": "A band gathers nearby modes with one assignment, and gives their summed intensity and their mean wavenumber, weighted by the intensities of r²SCAN+rVV10's modes. Another method's modes, and those with every moving H replaced by D, are matched by overlap, and left out where that is poor. Modes under 300 cm⁻¹ aren't given, nor the slab's own, nor most that are dark because like groups move out of phase. A band's coupling is the kinetic energy that the held neighbours would have as free masses, as a share of its own. It's stated from 4%, where the band is less sure, and the band is left out from 8%, or from 30% for a ligand's own motion. Some that are given still lie among the slab's own phonons, and would mix with them.", "assignments": "Our code makes the assignments, by each bond's share of the potential energy and the bends' kinetic energies. Shares are rough for bends, and for bonds in a ring or a bridge, so a name with a share under half is unsure too. “On” lists a group's bonded neighbours, and a dash says nothing of a bond's order. Symmetric and antisymmetric compare a bridge's bonds to like atoms, and otherwise the like bonds of the atom that is named first. A force constant is the Cartesian one between the bond's two atoms, along the bond, and not a valence one.", "intensities": "An intensity is the usual double-harmonic one, per mole of cells, for only the named directions of the field. The normal one is from the slope of the whole cell's dipole, so it includes the slab's screening, and is that for a field in the vacuum. That slope is found from the forces in fields of ±0.1 V/Å. The in-plane one sums both directions, from PBEsol's Born charges by perturbation theory, with no dipole correction. These are rough on so few k-points, and what their sum misses zero by is taken off the slab's own heavy atoms. ", "anharmonicity": "“With anharmonicity” is an estimate for stretches of H, which takes each bond as a Morse oscillator whose exponent is from DFT's forces at ±0.06 Å, with one exponent for all of a carbon's H. It's rough for hydrogen-bonded groups."}, "known_errors": ["Against 31 measured bands of groups on semiconductors, r²SCAN+rVV10's wavenumbers (with anharmonicity for stretches of H, and otherwise harmonic) are a median 0.6% off, or 12 cm⁻¹, with 12 too high. 30 are within 6%, and the worst is 7% off. Of 23 differences of 20 cm⁻¹ or more between like bands, 23 have the right sign, and their median error is 30%. That passed our marks, which were a median of 2.5%, nine in ten within 6%, four signs in five, and differences to 50%.", "Intensities weren't checked on surfaces. In 21 measured bands of 8 small gases, r²SCAN+rVV10's are a median 18% off, and lie between 0.7 and 1.6 times the measured ones, which are themselves unsure by 10 to 20%.", "On 10 structures, letting one more shell of atoms move moved the bands above 1200 cm⁻¹ by a median of under 0.1% (at most 0.9%), and moved or split the lower ones by a median 0.7% (at most 7.4%). The former's intensities of over 10 km/mol changed by a median of under 1% (at most 87%).", "On 10 structures, a cutoff of 800 eV with finer grids (or on a metal a finer k-mesh and semicore shells) moved the bands above 1200 cm⁻¹ by a median 0.4% (at most 0.9%), and moved or split the lower ones by a median 0.2% (at most 2.1%). The former's intensities of over 10 km/mol changed by a median 3% (at most 25%).", "Wavenumbers are unscaled, and are for this one structure at rest, with its periodic images moving in phase. Overtones, Fermi resonances, line widths, temperature, other conformers and sites, and coupling to groups that are held are all left out."], "after_the_step": {"moving_atoms": "Si₄H₆", "modes_given": "18 of 30", "bands": [{"assignment": "antisymmetric Si–H stretch of SiH₃ on Si", "at": "Si159 Si160", "modes": 4, "harmonic_per_cm": {"r²SCAN+rVV10": 2210, "rev-vdW-DF2": 2143, "PBEsol": 2145}, "range_per_cm": [2207, 2213], "with_anharmonicity_per_cm": 2133, "harmonic_with_D_per_cm": 1597, "bond_Å": {"r²SCAN+rVV10": 1.486, "rev-vdW-DF2": 1.497, "PBEsol": 1.5}, "force_constant_eV_per_Å2": 16.5}, {"assignment": "symmetric Si–H stretch of SiH₃ on Si", "at": "Si159 Si160", "modes": 2, "harmonic_per_cm": {"r²SCAN+rVV10": 2197, "rev-vdW-DF2": 2126, "PBEsol": 2127}, "with_anharmonicity_per_cm": 2119, "harmonic_with_D_per_cm": 1563, "bond_Å": {"r²SCAN+rVV10": 1.486, "rev-vdW-DF2": 1.497, "PBEsol": 1.5}, "force_constant_eV_per_Å2": 16.5}, {"assignment": "antisymmetric deformation of SiH₃ on Si", "at": "Si159 Si160", "modes": 4, "harmonic_per_cm": {"r²SCAN+rVV10": 935, "rev-vdW-DF2": 905, "PBEsol": 886}, "range_per_cm": [933, 939], "harmonic_with_D_per_cm": 670}, {"assignment": "umbrella of SiH₃ on Si", "at": "Si159 Si160", "modes": 2, "harmonic_per_cm": {"r²SCAN+rVV10": 857, "rev-vdW-DF2": 829, "PBEsol": 803}, "range_per_cm": [850, 866], "by_field_per_cm": {"normal": 866, "in_plane": 850}, "harmonic_with_D_per_cm": 638}, {"assignment": "rock of SiH₃ on Si", "at": "Si159 Si160", "mixed_with": "motion of the slab's own bonds (17%)", "modes": 4, "harmonic_per_cm": {"r²SCAN+rVV10": 522, "rev-vdW-DF2": 503, "PBEsol": 490}, "range_per_cm": [514, 530], "harmonic_with_D_per_cm": 413, "normal_intensity_km_per_mol": {"r²SCAN+rVV10": 0.9, "rev-vdW-DF2": 0.9, "PBEsol": 0.8}}, {"assignment": "Si–Si stretch of SiH₃ on Si", "at": "Si159 Si160", "share_percent": 74, "mixed_with": "motion of the slab's own bonds (24%)", "modes": 2, "harmonic_per_cm": {"r²SCAN+rVV10": 465, "rev-vdW-DF2": 449, "PBEsol": 451}, "harmonic_with_D_per_cm": 462, "normal_intensity_km_per_mol": {"r²SCAN+rVV10": 0.0, "rev-vdW-DF2": 0.0, "PBEsol": 0.1}, "in_plane_intensity_km_per_mol": {"PBEsol": 1.6}, "bond_Å": {"r²SCAN+rVV10": 2.335, "rev-vdW-DF2": 2.346, "PBEsol": 2.338}, "force_constant_eV_per_Å2": 9.1}], "positions_Å": "Si11 8.40 7.69 13.73; Si12 10.82 7.69 13.73; Si159 11.66 7.70 15.91; Si160 7.57 7.69 15.92; H161 8.10 6.52 16.67; H162 7.99 8.93 16.62; H163 6.09 7.62 15.90; H164 11.30 6.44 16.61; H165 13.14 7.82 15.88; H166 11.10 8.84 16.68"}, "difference_spectrum": {"about": "r²SCAN+rVV10's harmonic spectrum of the moving groups alone, after the step less before, for a field along the normal, with Gaussian lines 20 cm⁻¹ wide at half height. These are its largest peaks above 1000 cm⁻¹ that come from the bands given, each as the km/mol of one line of the same height. A band that only shifts makes a loss beside a gain, though one of the two can be too low or too weak to be listed. Gases aren't included. Nor are any groups that were held, whose intensities can change by as much or more, as an adsorbate screens or turns them.", "peaks": [{"per_cm": 2198, "mostly": "symmetric Si–H stretch of SiH₃ on Si"}]}, "notes": ["No bands were calculated before the step, where the reacting site has only bare atoms."], "run_times": ["r²SCAN+rVV10 relaxation in VASP, after a rough warm-up in PBEsol (166 atoms): 898 s on 32 vCPUs (AMD EPYC).", "r²SCAN+rVV10 force constants and dipole derivatives by finite differences in VASP, after a rough warm-up in PBEsol, 3 runs (166 atoms): 4,746 to 13,811 s each on 32 vCPUs (AMD EPYC, Intel Xeon).", "r²SCAN+rVV10 forces in two fields along the normal in VASP, after a rough warm-up in PBEsol (166 atoms): 1,431 s on 32 vCPUs (AMD EPYC).", "rev-vdW-DF2 relaxation in VASP, after a rough warm-up in PBEsol (166 atoms): 1,113 s on 16 vCPUs (Intel Xeon).", "rev-vdW-DF2 force constants and dipole derivatives by finite differences in VASP, after a rough warm-up in PBEsol, 2 runs (166 atoms): 8,024 to 9,062 s each on 16 vCPUs (AMD EPYC, Intel Xeon).", "rev-vdW-DF2 forces in two fields along the normal in VASP, after a rough warm-up in PBEsol (166 atoms): 1,828 s on 16 vCPUs (AMD EPYC).", "PBEsol relaxation in VASP, after a rough warm-up in PBEsol (166 atoms): 629 s on 16 vCPUs (AMD EPYC).", "PBEsol force constants and dipole derivatives by finite differences in VASP, after a rough warm-up in PBEsol, 2 runs (166 atoms): 3,056 to 3,461 s each on 16 vCPUs (AMD EPYC).", "PBEsol Born charges by perturbation theory in VASP, after a rough warm-up in PBEsol (166 atoms): 3,355 s on 16 vCPUs (AMD EPYC).", "PBEsol forces in two fields along the normal in VASP, after a rough warm-up in PBEsol (166 atoms): 672 s on 16 vCPUs (AMD EPYC)."]}